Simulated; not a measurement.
{"formula": "ScHf2Al2", "space_group": "P4/mbm", "property": "magnetic moments under pressure", "method": {"name": "r²SCAN, from cells of slightly less and more volume with the shape and atoms relaxed, at 0 K", "program": "dft", "known_error": "In our tests of r²SCAN on three strongly magnetic metals, the net moment's fall with pressure was within 12% of the measured one in two of them, but three times too small in YFe₂, and in 29 crystals whose d ln m/d ln V was 1 or more, another meta-GGA found no magnetic order in half, and typically differed by a factor of two in the rest."}, "notes": ["The values leave out spin–orbit coupling."], "caution": "Some of these results are doubtful; see the notes after them.", "values": {"log_moment_slope_with_log_volume": null, "hydrostatic_bulk_modulus_GPa": 106}, "structure": {"cell": {"a": 7.681, "c": 3.407}, "sites": [["Sc", "2a", 0, 0, 0], ["Hf", "4h", 0.1757, 0.6757, 0.5], ["Al", "4g", 0.379, 0.879, 0]], "relaxed_in": "r²SCAN", "starting_structure": "a calculated one from the Alexandria database"}, "ground_state": {"method": "r²SCAN", "program": "dft", "energy_above_hull_meV_per_atom": 85, "magnetic_order": "ferromagnetic", "kind_of_order_is_decided_in_this_method": false}, "notes_on_the_results": {"notes": ["With 2% less and more volume (steps of 0.02 in ln V), and the shape and atoms relaxed, in the same magnetic order, the pressure changes by +2.20 and −2.05 GPa, which is a bulk modulus of 106 GPa. Each 1% of volume changes a by 0.33% and c by 0.33%.", "The integral of the spin density's size, which is 0.10 μB per atom, changes by −8.73% when squeezed and by +5.21% when stretched. Those make no single slope, as where the spin state changes. The squeezed side alone gives a d ln m/d ln V of 4.37 and the stretched side 2.60, and neither counts as a result.", "The remaining notes are on the crystal's structure and ground state.", "The magnetic order is undecided, since a rougher run with opposed spins, which are slight within the atomic spheres, ended near or below parallel spins and wasn't followed up. DFT often gives a metal weak moments that the real one lacks, so this one's may not be real."]}, "run_times": {"this_property": ["r²SCAN relaxation in a fixed cell, 7 runs (10 atoms, 450 k-points, spin-polarised): from 12 s (3 steps) to 50 s (2 steps) on 16 vCPUs, summing to 3.8 min."]}}